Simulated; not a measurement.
{"formula": "MnFePd3", "space_group": "C2/m", "property": "plasma frequency and Fermi velocity", "method": {"name": "r²SCAN", "program": "The DFT code and BoltzTraP2 26.3.1", "known_error": "In our tests on 28 metals, its plasma frequencies missed the measured ones by 13% in the median and were mostly too high, most of all in the magnets Fe and FeSn, at 1.7 and 2.6 times the measured."}, "notes": ["BoltzTraP2 interpolated the bands from 4172 irreducible k-points. The sums over the Fermi surface are at 300 K, without spin–orbit coupling. The plasma frequency is Drude's, unscreened. All electrons are taken to have one mean free path λ, which isn't calculated. Correlations that make electrons heavier are left out.", "These are the figures of the magnetic order that is given, and can change much with that order.", "The remaining notes are on the crystal's structure and ground state.", "r²SCAN puts the magnetic metals Cr, Fe and Co too low in energy beside many of their compounds, so one that has been made can seem unstable, most of all where that element is among its competing phases.", "r²SCAN can give a metal moments that are too large, or that the real one lacks, and can choose the wrong order."], "structure": {"cell": {"a": 13.528, "b": 3.958, "c": 5.426, "beta": 97.02}, "sites": [["Mn", "4i", 0.1991, 0, 0.3438], ["Fe", "4i", 0.4084, 0, 0.9694], ["Pd", "4i", 0.0035, 0, 0.2471], ["Pd", "4i", 0.2037, 0, 0.849], ["Pd", "4i", 0.3945, 0, 0.4599]], "relaxed_in": "r²SCAN", "starting_structure": "a calculated one from the Alexandria database"}, "values": {"plasma_frequency_eV": 2.84, "rms_fermi_velocity_1e5_m_per_s": 3.04, "resistivity_times_mean_free_path_1e-16_ohm_m2": 21.3, "lowest_plasma_frequency_eV": 2.43, "highest_plasma_frequency_eV": 3.17, "resistivity_times_mean_free_path_along_best_axis_1e-16_ohm_m2": 17.6, "resistivity_times_mean_free_path_along_worst_axis_1e-16_ohm_m2": 30.7}, "ground_state": {"method": "r²SCAN", "program": "dft", "energy_above_hull_meV_per_atom": 41, "magnetic_order": "antiferromagnetic"}, "notes_on_the_results": {"notes": ["The plasma frequency is 3.17 eV along c, 2.87 along b and 2.43 normal to the bc plane, with a root mean square of 2.84. On their own k-mesh, these sums have 0.48 states per eV and atom at the Fermi level.", "The resistivity times λ is 17.6 × 10⁻¹⁶ Ω m² along b, 19.4 along c and 30.7 normal to the bc plane, with a harmonic mean of 21.3."]}, "run_times": {"this_property": ["r²SCAN single point with band energies, 34 runs (20 atoms, 324 k-points, spin-polarised): from 52 s (bands at 86 k-points) to 2.1 min (bands at 261 k-points) on 16 vCPUs (AMD EPYC), summing to 51 min.", "BoltzTraP2, band interpolation and Boltzmann transport, 4 runs (20 atoms, 18 bands): from 4 s (210 irreducible k-points) to 13 s (1,525 irreducible k-points) on 4 vCPUs (Intel Xeon), summing to 28 s.", "BoltzTraP2, band interpolation and Boltzmann transport (20 atoms, 18 bands, 4,172 irreducible k-points): 49 s on 32 vCPUs (AMD EPYC).", "Together these used 14 vCPU-hours."]}}